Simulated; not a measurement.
{"formula": "SrMg5Ni2", "space_group": "Immm", "property": "optical response and colour of a metal", "method": {"name": "r²SCAN", "program": "dft", "known_error": "In our tests on 21 metals, its reflectance near 633 nm missed the measured one by 4 percentage points in the median, but by 19 to 28 in copper, TiN and AuAl₂, and in an earlier test by 38 in VN."}, "notes": ["The spectrum is that of independent particles, without local fields or spin–orbit coupling. The free electrons' damping isn't calculated, but taken as 0.1 eV. The transitions between bands are smeared by 0.1 eV, and their lifetimes, which would smooth peaks and dips, are left out.", "A reflectance is a flat surface's at normal incidence, and the colour is that of its mirror reflection in daylight. They and ε are means over polarisations. The film is free-standing and has that mean ε, and the sunlight is AM1.5G. The sphere is far smaller than the wavelength, and a value for a range is a mean over photon energy. The dip is the lowest clear local minimum from 390 to 750 nm, and its place is only rough.", "The lowest plasmon is taken as the first energy at which ε₁ rises through zero with an ε₂ under 2, or under 5 if that zero is sharp. The strongest peak of energy loss can lie far higher. Over 8 eV ε₁ often grazes zero, so the plasmon can be many eV wide, and another zero could have counted. Its energy hasn't been tested against measurement."], "structure": {"cell": {"a": 4.268, "b": 7.972, "c": 10.19}, "sites": [["Sr", "2a", 0, 0, 0], ["Mg", "2d", 0.5, 0, 0.5], ["Mg", "8l", 0, 0.1843, 0.3322], ["Ni", "4j", 0.5, 0, 0.252]], "relaxed_in": "r²SCAN", "starting_structure": "a calculated one from the Alexandria database"}, "values": {"unscreened_plasma_energy_of_free_electrons_eV": 4.92, "least_unscreened_plasma_energy_over_polarisations_eV": 4.68, "polarisation_of_plasmon_and_onset": "none, as they are those of the mean ε", "lowest_plasmon_eV": 10.46, "interband_onset_eV": null, "reflectance_percent": {"450 nm": 71, "550 nm": 67, "633 nm": 62, "650 nm": 61}, "permittivity_at_633_nm": {"ε1": -8.1, "ε2": 17}, "dip_in_reflectance": {"wavelength_nm": 660, "reflectance_percent": 61}, "interband_ε2": {"0.5 eV": 93, "0.75 eV": 44, "1 eV": 28, "1.25 eV": 22, "1.5 eV": 15, "2 eV": 17, "3 eV": 5.8, "5 eV": 2.5}, "plasmonic_quality_−ε1/ε2_at_633_nm": 0.47, "colour_CIELAB": {"L*": 85, "a*": -1, "b*": -4, "C*": 4}, "sunlight_absorbed_by_an_opaque_piece_percent": 28, "daylight_through_a_10_nm_film_percent": 26, "width_of_hyperbolic_range_eV": 0.0, "absorption_of_a_small_sphere_in_water_um2_per_um3": {"400 to 700 nm": 18, "700 to 1350 nm": 5.0}, "mean_interband_ε2_from_800_to_2500_nm": 35}, "ground_state": {"method": "r²SCAN", "program": "dft", "energy_above_hull_meV_per_atom": 81, "magnetic_order": "none"}, "notes_on_the_results": {"notes": ["The free electrons' plasma energy is 4.92 eV (5.2 along a, 4.9 along b and 4.7 along c). With the transitions between bands, the lowest plasmon lies at 10.46 eV, where the mean ε₁ rises through zero and ε₂, with the free electrons' part, is 0.55.", "Up to 8 eV, the mean ε₂ of the transitions between bands has a local peak of 17 at 2.0 eV. It is already over 1 at 0.3 eV, the lowest energy that is looked at, so no onset is given. A clear window, in which it stays under 1 just above the plasmon, is looked for only where the plasmon lies under 5 eV.", "At 633 nm, depending on the polarisation, it reflects 66% along a, 63% along b and 57% along c, a contrast of 9 points.", "The absorption of a small sphere of it in water has no strong, clear peak between 0.5 and 5 eV, but rises to 176 μm² per μm³ by 5 eV. The sphere's plasmon needs ε₁ near −3.5 and a small ε₂."]}, "run_times": {"this_property": ["r²SCAN single point with independent-particle optics (8 atoms, 360 k-points, 115 bands, k·p interpolation between the k-points): 93 s on 4 vCPUs (AMD EPYC)."]}}